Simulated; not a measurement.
{"formula": "AuAsO4", "space_group": "C2/c", "property": "point defect", "of": {"defect": "interstitial O"}, "method": {"name": "HSE06 supercell at one k-point, with the atoms held where r²SCAN left them after a search in PBEsol, and corrected for its size", "program": "VASP 6.6.1, with our DFT code for the band gap and the permittivities, and pydefect 0.10.1 for the correction", "known_error": "This sort of defect wasn't checked systematically, but donors' levels deeper than 0.1 eV were 0.3 eV from measured ones on average, and anion vacancies' 0.5 eV."}, "notes": ["Charges from +4 to −2 were calculated, in a supercell of 48 atoms whose images lie 9.8 Å apart. There, at one mean-value k-point, away from Γ, VASP relaxed 25 defect structures with PBEsol, and then, with r²SCAN, the best at each charge that the defect held. A relaxation stops, often at its first step in the second functional, once it is predicted to gain under 4 meV more in the first or 8 meV in the second, and that gain is counted. One that runs out of steps may have up to 50 meV left. The size correction (after Kumagai and Oba) uses a static permittivity of 5.1 to 6.9 by axis.", "Each charge's spin was chosen in PBEsol, at a k-point that splits degenerate levels, so a higher one may be the true one. Only its likeliest places were calculated, so a lower one may have been missed. Only the nearest neighbours are listed, so longer bonds may be left out.", "The remaining notes are on the crystal's structure and ground state.", "In our tests on compounds of Rh, Ir, Pd, Pt or Au with oxygen or a halogen, the gap in r²SCAN was typically 30 to 50% narrower than HSE06's, which may itself be too wide."], "caution": "Some of these results are doubtful; see the notes after them.", "structure": {"cell": {"a": 8.031, "b": 5.879, "c": 7.849, "beta": 96.33}, "sites": [["Au", "4c", 0.25, 0.25, 0], ["As", "4e", 0, 0.0658, 0.25], ["O", "8f", 0.0212, 0.2291, 0.0743], ["O", "8f", 0.1808, 0.0861, 0.7826]], "relaxed_in": "r²SCAN", "starting_structure": "a calculated one from the Materials Project"}, "values": {"host_band_gap_eV": 3.72, "stable_charges": [1, 0, -1], "further_charges_may_be_stable": true, "transition_levels": [{"charges": "+1/0", "above_valence_band_eV": 1.0, "below_conduction_band_eV": 2.72}, {"charges": "0/-1", "above_valence_band_eV": 3.15, "below_conduction_band_eV": 0.57}]}, "ground_state": {"method": "r²SCAN", "program": "our DFT code", "energy_above_hull_meV_per_atom": 0, "magnetic_order": "none"}, "notes_on_the_results": {"notes": ["VASP then ran HSE06 on five of the defect's structures and on the perfect cell, with the atoms held. Those are the states that were stable in r²SCAN or might become so, and the hybrid hasn't tested any other charge. The valence-band top is the perfect cell's highest level, moved by r²SCAN's step from its k-point to the true top, and the gap of 3.7 eV is HSE06's by our DFT code. These values leave out spin–orbit coupling, which widens the ground state's gap by 0.02 eV.", "The study in r²SCAN has these doubts. At a charge of −2, but for the move of the conduction-band bottom to HSE06's, electrons are bound hardly more deeply than in the perfect crystal, if at all, and may lie on the host. So that charge isn't counted. Whether a charge more negative than −1 is stable isn't known, since that turns on an energy that this method can't give. The hybrid ran only on its structures, so a level beside a charge of −2 isn't settled here either.", "As the Fermi level rises through the gap, the defect's charge goes from +1 to 0, then −1. (+1/0) lies 1.00 eV above the valence-band top and 2.72 eV below the conduction-band bottom. (0/−1) lies 3.15 eV above the valence-band top and 0.57 eV below the conduction-band bottom.", "Counting from the valence-band top, the study from r²SCAN's energies, in the same gap, has (+1/0) at 1.03 eV; (0/−1) at 2.88 eV; (−1/−2) at 3.66 eV. Not all of that study's levels are settled.", "At a charge of −1, with one unpaired electron and 75% of the atoms' spin on one O, it has 1 As at 1.80 Å, and one O atom has moved 1.1 Å away from it. At a charge of 0, it has 1 O at 1.41 Å, and one O atom has moved 0.8 Å away from it. At a charge of +1, with one unpaired electron and 69% of the atoms' spin on one O, it has 1 O at 1.32 Å.", "At a charge of +1, HSE06 leaves a force of 1.1 eV/Å, net of any in the perfect cell, on an atom, so that state might gain up to some tenths of an eV by relaxing.", "Not every starting structure settled in the search for a distortion that traps a hole at a charge of −2, so a lower state at a charge of −1 may have been missed.", "HSE06 often makes so wide a gap too narrow, by a few tenths of an eV or, in the widest, by over 2 eV, so levels may lie further from one edge or both than is given, and one just inside the true gap may be missed."]}, "run_times": {"this_property": ["Our DFT code, r²SCAN single point (12 atoms, 48 k-points): 9 s on 4 vCPUs (AMD EPYC).", "Our DFT code, HSE06 single point with band energies (12 atoms, 48 k-points, bands at 3 k-points): 54 s on 16 vCPUs (AMD EPYC).", "Our DFT code, r²SCAN single point with band energies (12 atoms, 108 k-points, bands at 4 k-points): 12 s on 4 vCPUs (AMD EPYC).", "Our DFT code, r²SCAN DFPT Γ-point phonons, permittivity and Born charges with their ground state (12 atoms, 96 k-points, further k-points of its own for the field's response): 31 s on 16 vCPUs (AMD EPYC).", "pydefect, finite-size charge corrections, 36 runs: 1 to 3 s each on 4 vCPUs, summing to 82 s.", "Its runs, timed or not, include those on the perfect crystal, and the semilocal search for the defect's structures."]}}